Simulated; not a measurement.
{"formula": "OsBr5Cl", "space_group": "P-1", "property": "relaxed structure and formation energy", "method": {"name": "r²SCAN+rVV10", "program": "dft", "known_error": "On layered crystals in our tests, it missed measured formation enthalpies by 0.08 eV per atom and volumes by 1.9% on average. Its competing phases and elements may have used any of our builds. Put on one zero, their energies agreed within 0.13 meV per atom in nine of ten, but about one magnetic run in fifty ended in another state."}, "notes": ["The values with spin–orbit coupling rest on a further run, with no atom moved and the spins started along c. All the others leave it out.", "The hull is built from a list of measured and predicted phases of these elements, in the same method. Most of those were relaxed by a learned potential and then loosely by DFT, which in a few left the potential's cell as it was.", "In our tests the cohesive energies of 22 transition metals missed by 0.4 eV per atom on average, and a compound carries its elements' errors in proportion.", "A label such as Os1 counts that element's sites, in the structure's order.", "The formation energy is relative to hcp Os, solid Br₂ and Cl₂ molecules.", "Our list of phases has no other structure of this formula, so none was compared.", "Its gap is called direct or indirect in the zone of the magnetic cell, which is twice as large as the crystal's primitive cell and folds its bands.", "Its two gaps alone don't show whether spin–orbit coupling has inverted the bands.", "Without a U, the gap in r²SCAN+rVV10 of a compound with moments on an open d shell can be several times too narrow.", "The magnetic orders were compared without spin–orbit coupling, which is strong on Os, and can change which is lowest.", "r²SCAN+rVV10 can choose the wrong magnetic order, or give one to a crystal that really has none."], "structure": {"cell": {"a": 6.71, "b": 7.478, "c": 9.076, "alpha": 103.71, "beta": 112.01, "gamma": 86.77}, "sites": [["Os", "1a", 0, 0, 0], ["Os", "1b", 0, 0, 0.5], ["Br", "2i", 0.0568, 0.1467, 0.2954], ["Br", "2i", 0.181, 0.7214, 0.0687], ["Br", "2i", 0.2177, 0.2602, 0.7143], ["Br", "2i", 0.2952, 0.5307, 0.6101], ["Br", "2i", 0.3331, 0.8318, 0.5221], ["Cl", "2i", 0.3222, 0.1365, 0.053]], "relaxed_in": "r²SCAN+rVV10", "before_relaxation": {"source": "a calculated one from the Alexandria database", "space_group": "P-1", "cell": {"a": 7.579, "b": 7.767, "c": 9.158, "alpha": 101.15, "beta": 110.08, "gamma": 92.2}, "sites": [["Os", "1a", 0, 0, 0], ["Os", "1b", 0, 0, 0.5], ["Br", "2i", 0.0602, 0.1453, 0.2924], ["Br", "2i", 0.1226, 0.7272, 0.0683], ["Br", "2i", 0.2151, 0.2519, 0.7043], ["Br", "2i", 0.2578, 0.5392, 0.606], ["Br", "2i", 0.2812, 0.8404, 0.517], ["Cl", "2i", 0.3014, 0.1151, 0.0408]]}}, "values": {"formation_energy_eV_per_atom": -0.192, "energy_above_hull_meV_per_atom": 70, "cohesive_energy_eV_per_atom": 2.67, "band_gap_eV": 0.16, "gap_is_direct": false, "least_direct_gap_eV": 0.31, "density_g_per_cm3": 5.06, "volume_Å3_per_atom": 29.28, "magnetic_order": "antiferromagnetic", "kind_of_order_is_decided_in_this_method": true, "net_moment_μB_per_formula_unit": 0.0, "formation_energy_with_spin_orbit_eV_per_atom": -0.195, "band_gap_with_spin_orbit_eV": 0.1, "dimensions_of_bonding": 2, "is_polar": false, "nearest_neighbours_Å": {"Os–Cl": 2.28, "Os–Br": 2.44, "Br–Br": 2.58}, "neighbours": {"Os1": "2 Cl at 2.28 Å and 4 Br (2 at 2.44 and 2 at 2.53 Å) [OsCl₂Br₄ octahedron, angles 86 to 94°]", "Os2": "6 Br (4 at 2.47 and 2 at 2.52 Å) [OsBr₆ octahedron]", "Br1": "2 Os at 2.52 and 2.53 Å (128° apart)", "Br2": "1 Os at 2.44 Å", "Br3 and Br5": "1 Os at 2.47 Å and 1 Br at 2.58 to 2.62 Å (Os–Br–Br 107 to 115°)", "Br4": "2 Br at 2.58 and 2.62 Å (171° apart)", "Cl": "1 Os at 2.28 Å"}, "lowest_mixture_of_other_formulas": [{"formula": "OsBr5", "space_group": "P-1", "share_of_atoms": 0.643, "formation_energy_eV_per_atom": -0.213, "structure_is_from": "OQMD"}, {"formula": "OsBrCl4", "space_group": "P-1", "share_of_atoms": 0.214, "formation_energy_eV_per_atom": -0.584, "structure_is_from": "OQMD"}, {"formula": "Br2", "share_of_atoms": 0.143}], "energy_above_that_mixture_meV_per_atom": 70}, "notes_on_the_results": {"notes": ["DFT reaches this structure both by itself and after a learned potential has taken the relaxation's first steps. No distortion of lower symmetry was looked for, except any that an order of spins or orbitals brings, so the crystal may be unstable against one.", "Through its 4 Br and 2 Cl, Os1 shares corners with 2 Os (Os–Br–Os 128°). Through its 6 Br, Os2 shares corners with 2 Os (Os–Br–Os 128°).", "The strongest bonds, judged by their lengths, form layers, and the shortest contact between those is Cl–Cl at 3.32 Å."]}, "run_times": {"relaxation_and_ground_state": ["The learned potential PET-MAD, first guess at the structure, which DFT may not use (14 atoms): 9 s on 4 vCPUs (AMD EPYC).", "r²SCAN+rVV10 single point, 26 runs: from 7 s (14 atoms, 18 k-points, spin-polarised) to 37 s (28 atoms, 24 k-points, spin-polarised, light settings) on 16 vCPUs (Intel Xeon), summing to 7.3 min.", "r²SCAN+rVV10 relaxation, 7 runs (spin-polarised): from 18 s (14 atoms, 18 k-points, 7 steps) to 4.6 min (28 atoms, 140 k-points, 7 steps) on 16 vCPUs (Intel Xeon), summing to 10 min.", "r²SCAN+rVV10 single point with band energies, 4 runs (28 atoms, spin-polarised): from 22 s (18 k-points, bands at 15 k-points) to 4.2 min (140 k-points, bands at 91 k-points) on 16 vCPUs (Intel Xeon), summing to 7.5 min.", "r²SCAN+rVV10+SOC single point with band energies, 2 runs (28 atoms, 18 k-points): 2.1 min (bands at 15 k-points) and 2.1 min (with a search for the band edges over many further k-points) on 16 vCPUs (Intel Xeon).", "Together these used 7.8 vCPU-hours."]}}